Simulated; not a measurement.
{"film": "hydrogenated amorphous silicon carbonitride (SiCN:H) with 39% H", "gas": "HBr", "bond": "Si–N", "reaction": "Si–N + HBr → Si–Br + H–N", "method": "Plane-wave PAW DFT in VASP 6.6.1, at Γ, in fixed periodic cells with one molecule and no spin. The learned potential PET-MAD, with D3(BJ), proposed paths from each bond's roomiest sides, chose the bonds that DFT repeats, and chose the optimiser's steps. r²SCAN+rVV10 converged every minimum and saddle on its own forces at 400 eV, and relaxed down both sides of each saddle. Vibrations, and the energies that an outcome or a doubt quotes, are also at those settings. The other energies are single points at those structures, at 600 eV and with harder PAW datasets for most non-metals, in r²SCAN+rVV10, r²SCAN, rev-vdW-DF2 and PBE0-D3(BJ), of which the last three may prefer other structures. The top and the products were also tried as a triplet and with opposed spins, in r²SCAN+rVV10.", "cells": "The film is modelled by 5 periodic cells, with no surface, which were chosen from 12 for a low energy and a wide gap. Each was built from chosen groups, with no dangling bond, by Wooten, Winer and Weaire's bond switching on our own rough springs, at a chosen 1.9 g/cm³, so its chemistry is assumed, and a deposited film has more defects. The learned potential PET-MAD-S 1.6 then relaxed each, with or without a brief anneal, and kept whichever of 50 or more local disturbances lowered it, and r²SCAN+rVV10 relaxed it to zero stress. This record uses 3 of them, with their atoms relaxed again in VASP.", "atoms_in_a_cell": {"Si": 36, "N": 22, "C": 28, "H": 54}, "check_against_measurements": "These reactions missed our check against the literature, which is thin, and covers only H₂O and H₂ at Si–O, Ge–O, Si–Si and Si–N. With zero-point energies, r²SCAN+rVV10's lowest energies of reaction were 0.5 to 1.6 eV under four measured enthalpies, in silica, a sodium silicate and amorphous silicon, with one sign right. That mean error of 1.1 eV, or 530% of their size, misses both our first mark of 35% and the looser 0.3 eV that replaced it. Looking afterwards, we found each measured value between our lowest and typical ones, so these quickly made cells' most strained bonds are probably weaker than those that such measurements see. Only two of three measured orders were right, as H₂ came out harder to free from silicon than from its nitride. Two barriers met their mark of 25% on average, which says little: H₂'s release from silicon was 36% too high, and SiO₂'s typical barrier for H₂O matched a value that a model only extrapolates from the growth of cracks.", "known_errors": "In 14 such reactions of small molecules, all four functionals put the top too low against CCSD(T), by 0.16 to 0.23 eV on average (12 to 18%). So their agreement doesn't bound the error, and a rate may be 10³ to 10⁴ times too high at 25 °C, though tunnelling would raise the true one. Their energies of reaction were 0.03 to 0.05 eV off (4 to 8%). At 26 bonds in films, none of them a sulphide or selenide, our second DFT code agreed in r²SCAN+rVV10 to about 0.01 eV (1 to 2%). So did a 2×2×2 mesh, but for In₂O₃ and silicon's Si–Si, where it was 0.05 to 0.08 eV higher (3 to 13%). The search can miss the molecule's lowest pose near a bond, which leaves a barrier too low. The rest is by the learned potential. In a cell twice as wide, tops moved by 0.05 eV on average (3%) and products by 0.08 eV (13%), mostly down. The choice of random bonds leaves a typical value unsure by about 0.2 eV (11% of a top, and 27% of an energy of reaction), and a lowest value depends on these cells' few most strained bonds. In eight cases of silicon's compounds with no metal, a search with twice the effort moved no lowest or median top or energy of reaction by over 0.07 eV (7% of their mean size).", "definitions": "The molecule H–Y splits across one of the film's bonds M–X, to give M–Y and X–H. Here M is Si, X is N, and Y is the molecule's Br. Energies over the free gas include the strain of making room in a cell of fixed volume, which a surface would spare, and which can outweigh the bonds' own energies in a dense film or for a large molecule. The molecule reacts alone, inside the film. A second molecule, a surface, a charge or a radical can lower the barrier greatly. Other reactions, as where H goes to an atom that isn't bonded to M, weren't searched, and may be easier or end lower. These products too may lie lower once they have moved further apart. The top is the path's highest saddle, and the barrier counts from the lowest minimum found before it, which is usually the intact molecule near the bond or bound to M. Its way through the film to that minimum isn't included, and may be the slower step. The potential also proposed other forms of the molecule and of the products near the path's two ends, and the ways between those and the path weren't followed. The energy of reaction is that of the products' lowest form found. Where the film relaxed lower once the gas was taken away, energies count from that. Rates are for one bond, by harmonic transition-state theory, with no tunnelling or back reaction. Only the molecule, M, X and X's own H vibrate, none more softly than 60 cm⁻¹. A prefactor goes with the barrier as given, and so holds the zero-point term. The rate at 1 bar is the rate once there times the chance that a molecule is there, in equilibrium with an ideal gas, and free energies have each gas at 1 bar. The film needn't last at these temperatures.", "search": "The cells have 174 such bonds. The potential searched 24 at random, and 24 more whose tops or products were their cell's lowest in a quicker look at the rest. At the random ones it found products that didn't last at 12, a saddle at 5, no path at 5, the molecule splitting at another bond first at 1 and other bonds reacting too or instead at 1. Those counts aren't DFT's. At each bond with a barrier the potential then tried eight more poses of the intact molecule, and any in which the film had moved far or settled was passed over. DFT relaxed the lowest if it looked likely to add at least 0.08 eV and a tenth to the barrier, beyond any lasting change of the film at the path's start. ", "summary_eV": {"the lowest top over the free gas": {"r²SCAN+rVV10": -0.12, "r²SCAN": 0.16, "rev-vdW-DF2": -0.13, "PBE0-D3(BJ)": -0.15}, "the barrier at the bond with the lowest top": {"r²SCAN+rVV10": 0.31, "r²SCAN": 0.33, "rev-vdW-DF2": 0.3, "PBE0-D3(BJ)": 0.32}, "the lowest energy of reaction": {"r²SCAN+rVV10": -1.67, "r²SCAN": -1.38, "rev-vdW-DF2": -1.45, "PBE0-D3(BJ)": -1.72}, "a typical top over the free gas": {"r²SCAN+rVV10": 0.5, "r²SCAN": 0.82, "rev-vdW-DF2": 0.44, "PBE0-D3(BJ)": 0.43, "note": "It's over 3 bonds. The potential found a path of this reaction's own at only 5 of 24 random bonds."}, "a typical barrier": {"r²SCAN+rVV10": 0.93, "r²SCAN": 0.95, "rev-vdW-DF2": 0.86, "PBE0-D3(BJ)": 0.94, "note": "It's over 3 bonds. The potential found a path of this reaction's own at only 5 of 24 random bonds. At 2 of them it counts from a minimum at which the reaction has already begun."}, "a typical energy of reaction": {"r²SCAN+rVV10": -0.31, "r²SCAN": -0.01, "rev-vdW-DF2": -0.23, "PBE0-D3(BJ)": -0.4, "note": "It's over 3 bonds. The potential found a path of this reaction's own at only 5 of 24 random bonds."}}, "methods_agree_on": {"the sign of the lowest energy of reaction": true, "the sign of a typical energy of reaction": true, "the order of the bonds' tops": true, "the order of their energies of reaction": true}, "bonds": [{"cell": 1, "atoms_M_and_X": [4, 42], "chosen_for": "being typical", "outcome": "The path has 2 saddles. The barrier counts from another minimum of the molecule's, which lies 0.40 eV under the path's start. With the rest of the film held, the reacting atoms have no unstable vibration at the top, so their softest stands in for it, and any rate is rougher.", "over_the_free_gas_and_the_bare_film_eV": {"before the top": {"r²SCAN+rVV10": -0.07, "r²SCAN": 0.21, "rev-vdW-DF2": -0.05, "PBE0-D3(BJ)": -0.15}, "top": {"r²SCAN+rVV10": 0.34, "r²SCAN": 0.68, "rev-vdW-DF2": 0.34, "PBE0-D3(BJ)": 0.25}, "products": {"r²SCAN+rVV10": -0.99, "r²SCAN": -0.67, "rev-vdW-DF2": -0.87, "PBE0-D3(BJ)": -1.06}}, "barrier_eV": {"r²SCAN+rVV10": 0.41, "r²SCAN": 0.47, "rev-vdW-DF2": 0.39, "PBE0-D3(BJ)": 0.4}, "r²SCAN+rVV10": {"zero-point_energies_to_add_eV": {"before the top": 0.05, "top": 0.04, "products": 0.15}, "each_step's_start,_saddle_and_end_over_the_path's_start,_at_the_search's_settings,_eV": [[0.0, 0.01, -0.75], [-0.74, -0.42, -1.31]], "bare_film": {"M's_neighbours_Å": "H 1.50, N 1.76, C 1.87, C 1.87", "X's_neighbours_Å": "Si 1.76, Si 1.77, Si 1.77", "angles_at_X_from_M_degrees": [106, 117], "distances_Å": {"M–X": 1.76}, "Bader_charges": {"M": 2.83, "X": -2.31}, "gap_at_Γ_eV": {"r²SCAN+rVV10": 3.94, "PBE0-D3(BJ)": 5.49}}, "before the top": {"distances_Å": {"M–X": 1.76, "M–Y": 4.22, "Y–H": 1.44, "X–H": 4.41}, "Bader_charges": {"M": 2.84, "X": -2.31, "Y": -0.16, "H": 0.16}, "Y's_neighbours_Å": "H 1.44", "gap_at_Γ_eV": {"r²SCAN+rVV10": 3.88, "PBE0-D3(BJ)": 5.5}}, "top": {"distances_Å": {"M–X": 1.81, "M–Y": 3.19, "Y–H": 1.52, "X–H": 1.69}, "Bader_charges": {"M": 2.83, "X": -2.23, "Y": -0.33, "H": 0.26}, "gap_at_Γ_eV": {"r²SCAN+rVV10": 3.94, "PBE0-D3(BJ)": 5.5}}, "products": {"distances_Å": {"M–X": 2.97, "M–Y": 2.28, "Y–H": 3.25, "X–H": 1.01}, "Bader_charges": {"M": 2.67, "X": -1.96, "Y": -0.7, "H": 0.42}, "Y's_neighbours_Å": "Si 2.28", "gap_at_Γ_eV": {"r²SCAN+rVV10": 4.01, "PBE0-D3(BJ)": 5.58}}, "atoms_about_M_at_the_top_Å": "Si(M) 0.00 0.00 0.00; H 1.32 -0.65 -0.07; N(X) -1.07 -0.77 1.24; C 0.26 1.72 0.54; C -0.89 -0.05 -1.63; H -0.18 0.59 -2.18; H(H) -0.58 -2.22 0.52; H -0.84 -1.07 -2.06; Si -2.41 0.42 1.45; Si 0.13 1.64 2.35; H 1.80 -0.19 2.26; Si -1.20 2.73 0.00; C 0.98 0.09 2.94; Si -0.40 -1.13 2.88; Br(Y) 0.43 -3.16 -0.10; C -1.73 1.62 2.69; N 0.16 -2.73 3.12; H -2.54 -3.09 1.53; C -3.90 -0.58 1.99; H -0.47 -4.59 -1.52; H 2.89 -3.89 -1.08; C -2.19 -4.12 1.71; H -1.93 -4.57 0.75", "rates": {"25 °C": {"log10_prefactor_per_s": 11.9, "log10_rate_once_there_per_s": 4.9, "log10_rate_at_1_bar_per_s": -1.7, "its_range_over_the_methods": [-7.3, -0.1], "free_energy_of_reaction_eV": -0.39}, "400 °C": {"log10_prefactor_per_s": 11.6, "log10_rate_once_there_per_s": 8.5, "log10_rate_at_1_bar_per_s": 1.8, "its_range_over_the_methods": [-0.7, 2.5], "free_energy_of_reaction_eV": 0.17}, "900 °C": {"log10_prefactor_per_s": 11.5, "log10_rate_once_there_per_s": 9.7, "log10_rate_at_1_bar_per_s": 3.2, "its_range_over_the_methods": [1.7, 3.6], "free_energy_of_reaction_eV": 0.9}}}}, {"cell": 1, "atoms_M_and_X": [7, 50], "chosen_for": "being typical", "no_result": "r²SCAN+rVV10 gave no result here. The products fell back."}, {"cell": 1, "atoms_M_and_X": [11, 41], "chosen_for": "being typical", "outcome": "The path has 2 saddles. The lowest minimum before its top is no longer the intact molecule. With the rest of the film held, the reacting atoms have no unstable vibration at the top, so their softest stands in for it, and any rate is rougher.", "over_the_free_gas_and_the_bare_film_eV": {"before the top": {"r²SCAN+rVV10": -0.72, "r²SCAN": -0.42, "rev-vdW-DF2": -0.71, "PBE0-D3(BJ)": -0.78}, "top": {"r²SCAN+rVV10": 0.13, "r²SCAN": 0.45, "rev-vdW-DF2": 0.1, "PBE0-D3(BJ)": 0.06}, "products": {"r²SCAN+rVV10": -0.7, "r²SCAN": -0.4, "rev-vdW-DF2": -0.55, "PBE0-D3(BJ)": -0.84}}, "barrier_eV": {"r²SCAN+rVV10": 0.85, "r²SCAN": 0.87, "rev-vdW-DF2": 0.81, "PBE0-D3(BJ)": 0.84}, "r²SCAN+rVV10": {"zero-point_energies_to_add_eV": {"before the top": 0.16, "top": 0.14, "products": 0.16}, "each_step's_start,_saddle_and_end_over_the_path's_start,_at_the_search's_settings,_eV": [[0.0, 0.25, -0.29], [-0.3, 0.57, -0.26]], "bare_film": {"M's_neighbours_Å": "N 1.71, N 1.77, N 1.78, C 1.86", "X's_neighbours_Å": "Si 1.74, Si 1.75, Si 1.77", "angles_at_X_from_M_degrees": [118, 122], "distances_Å": {"M–X": 1.77}, "Bader_charges": {"M": 3.03, "X": -2.31}, "gap_at_Γ_eV": {"r²SCAN+rVV10": 3.94, "PBE0-D3(BJ)": 5.49}}, "before the top": {"distances_Å": {"M–X": 1.94, "M–Y": 3.9, "Y–H": 2.51, "X–H": 1.05}, "Bader_charges": {"M": 2.99, "X": -2.04, "Y": -0.76, "H": 0.46}, "gap_at_Γ_eV": {"r²SCAN+rVV10": 3.9, "PBE0-D3(BJ)": 5.42}}, "top": {"distances_Å": {"M–X": 2.37, "M–Y": 2.83, "Y–H": 3.79, "X–H": 1.03}, "Bader_charges": {"M": 2.79, "X": -1.95, "Y": -0.71, "H": 0.43}, "gap_at_Γ_eV": {"r²SCAN+rVV10": 4.04, "PBE0-D3(BJ)": 5.58}}, "products": {"distances_Å": {"M–X": 3.46, "M–Y": 2.31, "Y–H": 4.28, "X–H": 1.02}, "Bader_charges": {"M": 2.91, "X": -2.03, "Y": -0.72, "H": 0.47}, "Y's_neighbours_Å": "Si 2.31", "gap_at_Γ_eV": {"r²SCAN+rVV10": 4.06, "PBE0-D3(BJ)": 5.64}}, "atoms_about_M_at_the_top_Å": "Si(M) 0.00 0.00 0.00; N -0.89 -0.40 -1.42; N -0.48 -1.32 1.03; C 0.92 1.03 1.22; H -1.23 0.47 -1.85; H -1.36 -1.69 0.68; N(X) 1.88 -0.06 -1.45; H 0.17 1.36 1.95; H 1.67 0.42 1.73; H 1.39 1.92 0.80; H(H) 1.27 -0.03 -2.27; Br(Y) -0.93 2.59 -0.65; Si 2.74 -1.62 -1.30; Si 2.97 1.36 -1.46; N 1.62 -2.95 -1.41; H -3.24 1.11 -1.29; H 2.13 2.56 -1.58; N 3.56 -1.40 0.20; N 3.87 1.29 0.00; H -0.04 -0.32 -4.25; N 3.99 -1.67 -2.47; N 4.11 1.21 -2.78; H 2.09 -1.97 -4.28; H 2.41 -0.44 -5.01", "rates": {"25 °C": {"log10_prefactor_per_s": 12.7, "log10_rate_once_there_per_s": -1.7, "log10_rate_at_1_bar_per_s": -1.7, "its_range_over_the_methods": [-4.9, -1.0], "free_energy_of_reaction_eV": -0.09}, "400 °C": {"log10_prefactor_per_s": 12.7, "log10_rate_once_there_per_s": 6.3, "log10_rate_at_1_bar_per_s": 3.1, "its_range_over_the_methods": [0.7, 3.6], "free_energy_of_reaction_eV": 0.49}, "900 °C": {"log10_prefactor_per_s": 12.7, "log10_rate_once_there_per_s": 9.0, "log10_rate_at_1_bar_per_s": 4.0, "its_range_over_the_methods": [2.7, 4.3], "free_energy_of_reaction_eV": 1.24}}}}, {"cell": 1, "atoms_M_and_X": [16, 51], "chosen_for": "a low top", "no_result": "r²SCAN+rVV10 gave no result here. The products fell back."}, {"cell": 1, "atoms_M_and_X": [27, 53], "chosen_for": "a low top", "outcome": "The path has 2 saddles. The barrier counts from another minimum of the molecule's, which lies 0.03 eV under the path's start.", "over_the_free_gas_and_the_bare_film_eV": {"before the top": {"r²SCAN+rVV10": -0.43, "r²SCAN": -0.17, "rev-vdW-DF2": -0.43, "PBE0-D3(BJ)": -0.46}, "top": {"r²SCAN+rVV10": -0.12, "r²SCAN": 0.16, "rev-vdW-DF2": -0.13, "PBE0-D3(BJ)": -0.15}, "products": {"r²SCAN+rVV10": -1.64, "r²SCAN": -1.37, "rev-vdW-DF2": -1.52, "PBE0-D3(BJ)": -1.73}}, "barrier_eV": {"r²SCAN+rVV10": 0.31, "r²SCAN": 0.33, "rev-vdW-DF2": 0.3, "PBE0-D3(BJ)": 0.32}, "r²SCAN+rVV10": {"zero-point_energies_to_add_eV": {"before the top": 0.03, "top": 0.05, "products": 0.16}, "top's_imaginary_wavenumber_with_the_rest_of_the_film_held_per_cm": 69, "each_step's_start,_saddle_and_end_over_the_path's_start,_at_the_search's_settings,_eV": [[0.0, 0.28, -0.4], [-0.4, -0.07, -1.23]], "bare_film": {"M's_neighbours_Å": "H 1.49, N 1.77, C 1.85, C 1.89", "X's_neighbours_Å": "H 1.02, Si 1.74, Si 1.77", "angles_at_X_from_M_degrees": [114, 121], "distances_Å": {"M–X": 1.77}, "Bader_charges": {"M": 2.83, "X": -1.95}, "gap_at_Γ_eV": {"r²SCAN+rVV10": 3.94, "PBE0-D3(BJ)": 5.49}}, "before the top": {"distances_Å": {"M–X": 1.77, "M–Y": 4.49, "Y–H": 1.43, "X–H": 5.58}, "Bader_charges": {"M": 2.83, "X": -1.95, "Y": -0.14, "H": 0.15}, "Y's_neighbours_Å": "H 1.43", "gap_at_Γ_eV": {"r²SCAN+rVV10": 3.86, "PBE0-D3(BJ)": 5.47}}, "top": {"distances_Å": {"M–X": 1.81, "M–Y": 3.42, "Y–H": 1.54, "X–H": 1.75}, "Bader_charges": {"M": 2.81, "X": -1.88, "Y": -0.36, "H": 0.27}, "gap_at_Γ_eV": {"r²SCAN+rVV10": 4.04, "PBE0-D3(BJ)": 5.62}}, "products": {"distances_Å": {"M–X": 4.08, "M–Y": 2.31, "Y–H": 2.76, "X–H": 1.02}, "Bader_charges": {"M": 2.68, "X": -1.62, "Y": -0.7, "H": 0.42}, "Y's_neighbours_Å": "Si 2.31", "gap_at_Γ_eV": {"r²SCAN+rVV10": 3.81, "PBE0-D3(BJ)": 5.4}}, "atoms_about_M_at_the_top_Å": "Si(M) 0.00 0.00 0.00; H -1.13 -0.95 -0.07; N(X) -0.04 0.91 -1.57; C 1.64 -0.82 -0.24; C -0.35 1.00 1.54; H -1.18 1.50 1.03; H 1.46 -1.56 -1.03; H -0.96 1.29 -1.79; H(H) -0.41 -0.63 -2.32; H 1.94 -1.39 0.64; H -2.56 1.04 -0.28; Si 1.26 2.15 -1.82; C 1.42 2.97 -0.08; H -1.99 2.62 -0.86; Br(Y) -0.89 -2.07 -2.57; C 2.83 1.28 -2.35; H 1.83 -1.67 -3.43; H -1.05 1.53 -4.17; H 0.77 -0.73 -4.49; C 1.81 -1.01 -4.31; H -2.55 -1.61 -4.30", "rates": {"25 °C": {"log10_prefactor_per_s": 10.9, "log10_rate_once_there_per_s": 5.7, "log10_rate_at_1_bar_per_s": 5.5, "its_range_over_the_methods": [1.3, 5.8], "free_energy_of_reaction_eV": -1.04}, "400 °C": {"log10_prefactor_per_s": 10.7, "log10_rate_once_there_per_s": 8.4, "log10_rate_at_1_bar_per_s": 5.2, "its_range_over_the_methods": [3.1, 5.4], "free_energy_of_reaction_eV": -0.48}, "900 °C": {"log10_prefactor_per_s": 10.6, "log10_rate_once_there_per_s": 9.2, "log10_rate_at_1_bar_per_s": 5.1, "its_range_over_the_methods": [3.9, 5.2], "free_energy_of_reaction_eV": 0.24}}}}, {"cell": 1, "atoms_M_and_X": [31, 37], "chosen_for": "being typical", "outcome": "The path has 2 saddles. The lowest minimum before its top is no longer the intact molecule. With the rest of the film held, the reacting atoms have no unstable vibration at the top, so their softest stands in for it, and any rate is rougher.", "over_the_free_gas_and_the_bare_film_eV": {"before the top": {"r²SCAN+rVV10": -0.5, "r²SCAN": -0.2, "rev-vdW-DF2": -0.48, "PBE0-D3(BJ)": -0.6}, "top": {"r²SCAN+rVV10": 1.02, "r²SCAN": 1.32, "rev-vdW-DF2": 0.89, "PBE0-D3(BJ)": 0.98}, "products": {"r²SCAN+rVV10": 0.77, "r²SCAN": 1.05, "rev-vdW-DF2": 0.72, "PBE0-D3(BJ)": 0.7}}, "barrier_eV": {"r²SCAN+rVV10": 1.52, "r²SCAN": 1.52, "rev-vdW-DF2": 1.37, "PBE0-D3(BJ)": 1.58}, "r²SCAN+rVV10": {"zero-point_energies_to_add_eV": {"before the top": 0.15, "top": 0.13, "products": 0.14}, "each_step's_start,_saddle_and_end_over_the_path's_start,_at_the_search's_settings,_eV": [[0.0, 0.38, -0.06], [-0.06, 1.46, 1.22]], "bare_film": {"M's_neighbours_Å": "N 1.77, C 1.85, C 1.86, C 1.88", "X's_neighbours_Å": "Si 1.72, Si 1.73, Si 1.77", "angles_at_X_from_M_degrees": [113, 119], "distances_Å": {"M–X": 1.77}, "Bader_charges": {"M": 2.87, "X": -2.33}, "gap_at_Γ_eV": {"r²SCAN+rVV10": 3.94, "PBE0-D3(BJ)": 5.49}}, "before the top": {"distances_Å": {"M–X": 1.9, "M–Y": 4.24, "Y–H": 2.56, "X–H": 1.06}, "Bader_charges": {"M": 2.82, "X": -2.05, "Y": -0.75, "H": 0.46}, "gap_at_Γ_eV": {"r²SCAN+rVV10": 3.82, "PBE0-D3(BJ)": 5.31}}, "top": {"distances_Å": {"M–X": 2.59, "M–Y": 2.74, "Y–H": 2.09, "X–H": 1.04}, "Bader_charges": {"M": 2.52, "X": -1.98, "Y": -0.62, "H": 0.45}, "gap_at_Γ_eV": {"r²SCAN+rVV10": 2.86, "PBE0-D3(BJ)": 4.44}}, "products": {"distances_Å": {"M–X": 3.28, "M–Y": 2.35, "Y–H": 2.24, "X–H": 1.02}, "Bader_charges": {"M": 2.65, "X": -2.01, "Y": -0.68, "H": 0.44}, "Y's_neighbours_Å": "Si 2.35", "gap_at_Γ_eV": {"r²SCAN+rVV10": 3.57, "PBE0-D3(BJ)": 5.15}}, "atoms_about_M_at_the_top_Å": "Si(M) 0.00 0.00 0.00; C -0.75 -1.57 0.69; C -0.68 1.25 1.23; C 1.88 0.18 0.10; H 0.09 -1.89 1.35; H 2.12 1.18 -0.30; H -0.10 2.18 1.13; H 2.39 -0.55 -0.53; H 2.26 0.11 1.12; N(X) -2.00 0.05 -1.64; H(H) -1.28 -0.06 -2.38; Br(Y) 0.80 -0.03 -2.62; Si 0.02 0.56 2.91; H -0.30 2.58 -2.30; C -1.12 2.86 -1.63; Si -2.54 1.69 -1.71; Si -2.95 -1.41 -1.68; N -1.86 -2.77 -1.76; H -3.67 -1.40 -0.38; C -3.52 2.05 -0.16; H 1.13 -2.81 -3.32; H -1.02 1.81 -4.63; N -3.29 2.07 -3.27; C -4.19 -1.42 -3.05; H 0.44 -0.99 -5.35", "rates": {"25 °C": {"log10_prefactor_per_s": 12.7, "log10_rate_once_there_per_s": -13.0, "log10_rate_at_1_bar_per_s": -14.5, "its_range_over_the_methods": [-19.6, -12.3], "free_energy_of_reaction_eV": 1.36}, "400 °C": {"log10_prefactor_per_s": 12.6, "log10_rate_once_there_per_s": 1.2, "log10_rate_at_1_bar_per_s": -3.7, "its_range_over_the_methods": [-6.0, -2.8], "free_energy_of_reaction_eV": 1.93}, "900 °C": {"log10_prefactor_per_s": 12.6, "log10_rate_once_there_per_s": 6.1, "log10_rate_at_1_bar_per_s": 0.0, "its_range_over_the_methods": [-1.3, 0.6], "free_energy_of_reaction_eV": 2.66}}}}, {"cell": 2, "atoms_M_and_X": [11, 45], "chosen_for": "low products", "outcome": "The path has one saddle.", "over_the_free_gas_and_the_bare_film_eV": {"before the top": {"r²SCAN+rVV10": -0.38, "r²SCAN": -0.09, "rev-vdW-DF2": -0.36, "PBE0-D3(BJ)": -0.42}, "top": {"r²SCAN+rVV10": 3.59, "r²SCAN": 3.94, "rev-vdW-DF2": 3.44, "PBE0-D3(BJ)": 3.39}, "products": {"r²SCAN+rVV10": -1.67, "r²SCAN": -1.38, "rev-vdW-DF2": -1.45, "PBE0-D3(BJ)": -1.72}}, "barrier_eV": {"r²SCAN+rVV10": 3.97, "r²SCAN": 4.02, "rev-vdW-DF2": 3.79, "PBE0-D3(BJ)": 3.81}, "r²SCAN+rVV10": {"zero-point_energies_to_add_eV": {"before the top": 0.03, "top": -0.02, "products": 0.17}, "top's_imaginary_wavenumber_with_the_rest_of_the_film_held_per_cm": 1098, "bare_film": {"M's_neighbours_Å": "N 1.71, N 1.73, N 1.73, N 1.79", "X's_neighbours_Å": "Si 1.73, Si 1.73, Si 1.79", "angles_at_X_from_M_degrees": [112, 127], "distances_Å": {"M–X": 1.79}, "Bader_charges": {"M": 3.08, "X": -2.32}, "gap_at_Γ_eV": {"r²SCAN+rVV10": 3.89, "PBE0-D3(BJ)": 5.46}}, "before the top": {"distances_Å": {"M–X": 1.79, "M–Y": 4.2, "Y–H": 1.43, "X–H": 4.97}, "Bader_charges": {"M": 3.09, "X": -2.32, "Y": -0.13, "H": 0.14}, "Y's_neighbours_Å": "H 1.43", "gap_at_Γ_eV": {"r²SCAN+rVV10": 3.87, "PBE0-D3(BJ)": 5.46}}, "top": {"distances_Å": {"M–X": 1.89, "M–Y": 3.01, "Y–H": 1.71, "X–H": 1.5}, "Bader_charges": {"M": 3.05, "X": -2.18, "Y": -0.46, "H": 0.34}, "gap_at_Γ_eV": {"r²SCAN+rVV10": 3.61, "PBE0-D3(BJ)": 5.27}}, "products": {"distances_Å": {"M–X": 3.17, "M–Y": 2.29, "Y–H": 5.01, "X–H": 1.01}, "Bader_charges": {"M": 3.02, "X": -2.01, "Y": -0.72, "H": 0.45}, "Y's_neighbours_Å": "Si 2.29", "gap_at_Γ_eV": {"r²SCAN+rVV10": 3.92, "PBE0-D3(BJ)": 5.48}}, "atoms_about_M_at_the_top_Å": "Si(M) 0.00 0.00 0.00; N 0.90 -0.91 1.13; N 1.24 0.52 -1.06; N -1.36 -0.12 -1.08; N(X) -1.04 1.10 1.13; H(H) -1.75 -0.22 1.17; H -1.19 -0.67 -1.92; H 0.50 -1.75 1.55; Si -1.75 1.50 -1.57; N -0.49 2.61 -1.10; Si 1.04 2.12 -1.68; Si 1.69 0.07 2.35; Si -0.65 2.78 0.58; Br(Y) -1.92 -1.92 1.30; Si -1.14 1.30 2.89; N 0.54 0.98 3.34; N 0.83 3.17 1.36; H -2.81 -2.25 -1.25; H -3.72 -0.79 0.52; N -4.17 0.12 0.64; H -1.68 3.80 0.80; C -2.77 0.43 3.59; H -3.46 2.81 1.14; H -0.41 -3.54 3.28; Si -4.21 0.84 2.26; Si -2.29 -1.33 4.21; H -4.27 -2.71 -0.38; H -4.19 -2.30 2.89; H -3.12 -3.56 3.48", "rates": {"25 °C": {"log10_prefactor_per_s": 12.5, "log10_rate_once_there_per_s": -54.6, "log10_rate_at_1_bar_per_s": -55.4, "its_range_over_the_methods": [-61.2, -52.3], "free_energy_of_reaction_eV": -1.05}, "400 °C": {"log10_prefactor_per_s": 11.9, "log10_rate_once_there_per_s": -17.8, "log10_rate_at_1_bar_per_s": -21.7, "its_range_over_the_methods": [-24.3, -20.3], "free_energy_of_reaction_eV": -0.47}, "900 °C": {"log10_prefactor_per_s": 11.7, "log10_rate_once_there_per_s": -5.3, "log10_rate_at_1_bar_per_s": -10.1, "its_range_over_the_methods": [-11.6, -9.3], "free_energy_of_reaction_eV": 0.28}}}}, {"cell": 3, "atoms_M_and_X": [14, 50], "chosen_for": "a low top", "outcome": "The path has one saddle. The lowest minimum before its top is no longer the intact molecule. With the rest of the film held, the reacting atoms have no unstable vibration at the top, so their softest stands in for it, and any rate is rougher.", "over_the_free_gas_and_the_bare_film_eV": {"before the top": {"r²SCAN+rVV10": -0.59, "r²SCAN": -0.25, "rev-vdW-DF2": -0.56, "PBE0-D3(BJ)": -0.66}, "top": {"r²SCAN+rVV10": 0.18, "r²SCAN": 0.52, "rev-vdW-DF2": 0.15, "PBE0-D3(BJ)": 0.05}, "products": {"r²SCAN+rVV10": -0.06, "r²SCAN": 0.27, "rev-vdW-DF2": -0.02, "PBE0-D3(BJ)": -0.27}}, "barrier_eV": {"r²SCAN+rVV10": 0.77, "r²SCAN": 0.77, "rev-vdW-DF2": 0.7, "PBE0-D3(BJ)": 0.71}, "r²SCAN+rVV10": {"zero-point_energies_to_add_eV": {"before the top": 0.14, "top": 0.14, "products": 0.16}, "bare_film": {"M's_neighbours_Å": "H 1.49, N 1.76, C 1.85, C 1.89", "X's_neighbours_Å": "Si 1.73, Si 1.75, Si 1.76", "angles_at_X_from_M_degrees": [112, 128], "distances_Å": {"M–X": 1.76}, "Bader_charges": {"M": 2.83, "X": -2.32}, "gap_at_Γ_eV": {"r²SCAN+rVV10": 4.08, "PBE0-D3(BJ)": 5.67}}, "before the top": {"distances_Å": {"M–X": 1.87, "M–Y": 3.78, "Y–H": 2.19, "X–H": 1.07}, "Bader_charges": {"M": 2.78, "X": -2.09, "Y": -0.72, "H": 0.48}, "gap_at_Γ_eV": {"r²SCAN+rVV10": 3.97, "PBE0-D3(BJ)": 5.55}}, "top": {"distances_Å": {"M–X": 2.1, "M–Y": 2.71, "Y–H": 2.2, "X–H": 1.03}, "Bader_charges": {"M": 2.65, "X": -2.03, "Y": -0.64, "H": 0.47}, "gap_at_Γ_eV": {"r²SCAN+rVV10": 3.6, "PBE0-D3(BJ)": 5.18}}, "products": {"distances_Å": {"M–X": 2.75, "M–Y": 2.31, "Y–H": 2.33, "X–H": 1.02}, "Bader_charges": {"M": 2.65, "X": -1.98, "Y": -0.68, "H": 0.44}, "Y's_neighbours_Å": "Si 2.31", "gap_at_Γ_eV": {"r²SCAN+rVV10": 3.98, "PBE0-D3(BJ)": 5.59}}, "atoms_about_M_at_the_top_Å": "Si(M) 0.00 0.00 0.00; H -0.88 -1.02 0.65; C -0.35 -0.32 -1.80; C 1.70 -0.67 0.40; N(X) 0.52 2.03 -0.16; H(H) -0.33 2.38 0.31; H -1.30 0.16 -2.04; Br(Y) -1.47 1.31 1.86; Si 1.87 2.33 0.98; N 1.89 1.37 2.37; Si 0.64 3.05 -1.66; N 3.14 1.87 -0.06; N 0.09 2.15 -3.02; H -3.39 -0.90 1.50; H -1.14 -0.39 4.10; H -3.79 1.58 1.39; H -0.36 4.12 -1.34; N 1.99 3.91 1.44; H -0.89 4.64 1.40; H -1.01 2.20 4.63", "rates": {"25 °C": {"log10_prefactor_per_s": 12.3, "log10_rate_once_there_per_s": -0.6, "log10_rate_at_1_bar_per_s": -0.9, "its_range_over_the_methods": [-6.3, 0.4], "free_energy_of_reaction_eV": 0.55}, "400 °C": {"log10_prefactor_per_s": 12.5, "log10_rate_once_there_per_s": 6.7, "log10_rate_at_1_bar_per_s": 2.3, "its_range_over_the_methods": [-0.2, 3.3], "free_energy_of_reaction_eV": 1.14}, "900 °C": {"log10_prefactor_per_s": 12.5, "log10_rate_once_there_per_s": 9.2, "log10_rate_at_1_bar_per_s": 3.5, "its_range_over_the_methods": [2.0, 4.0], "free_energy_of_reaction_eV": 1.9}}}, "doubts": ["Some of these results are doubtful; see the notes after them."], "notes_on_the_results": {"doubts": ["The path's stretches weren't all joined by saddles' own descents, so it may have a further hump."]}}], "run_times": ["r²SCAN+rVV10 relaxation of the film alone, in VASP, 3 runs (140 atoms): 214 to 271 s each on 16 vCPUs (AMD EPYC, Intel Xeon).", "a search for the reaction's paths with the learned potential PET-MAD and D3(BJ), 3 runs (142 atoms): 8,169 to 11,201 s each on 8 vCPUs (AMD EPYC, Intel Xeon).", "r²SCAN+rVV10 search for the saddle and its two sides, in VASP, with the learned potential PET-MAD choosing the steps, 8 runs (142 atoms): 2,087 to 11,157 s each on 16 vCPUs (AMD EPYC, Intel Xeon).", "r²SCAN+rVV10 relaxation of the products, in VASP, with the learned potential PET-MAD choosing the steps, 8 runs (142 atoms): 182 to 631 s each on 16 vCPUs (AMD EPYC, Intel Xeon).", "r²SCAN+rVV10 relaxation of the film once the gas is taken out, in VASP, with the learned potential PET-MAD choosing the steps, 6 runs (140 atoms): 164 to 839 s each on 16 vCPUs (AMD EPYC, Intel Xeon).", "a search for the molecule's other poses with the learned potential PET-MAD and D3(BJ), 6 runs (142 atoms): 100 to 242 s each on 4 vCPUs (AMD EPYC).", "single points in r²SCAN+rVV10, then rev-vdW-DF2, then r²SCAN, then PBE0-D3(BJ), in VASP, 22 runs (2 to 142 atoms): 338 to 1,383 s each on 16 vCPUs (AMD EPYC, Intel Xeon).", "r²SCAN+rVV10 vibrations of the reacting atoms, by finite differences, in VASP, 24 runs (140 to 142 atoms): 596 to 1,811 s each on 16 vCPUs (AMD EPYC, Intel Xeon).", "r²SCAN+rVV10 single points with no spin, opposed spins and as a triplet, in VASP, 12 runs (142 atoms): 402 to 651 s each on 16 vCPUs (AMD EPYC, Intel Xeon).", "r²SCAN+rVV10 relaxation of the intact molecule, in VASP, with the learned potential PET-MAD choosing the steps (142 atoms): 107 s on 16 vCPUs (AMD EPYC).", "r²SCAN+rVV10 relaxation and vibrations of the free gas, in VASP (2 atoms): 370 s on 16 vCPUs (AMD EPYC)."]}